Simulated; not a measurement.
{"formula": "C10H8AgCuN5O8", "space_group": "P-1", "property": "refractive index and optical absorption", "method": {"name": "r²SCAN+rVV10 by independent particles, moved to HSE06's gap, without excitons, local fields, phonons or spin–orbit coupling", "program": "dft", "known_error": "We have no test on magnets, and in our tests on 54 other crystals with direct gaps over 1.2 eV, it missed the refractive index measured below the gap by 3% on average."}, "notes": ["The onsets share the error of HSE06's gap. In our tests on nine magnetic oxides of copper, HSE06's gap was always wider than the measured one, by 1.4 eV on average.", "Coordinates of k are in the reciprocal axes of the conventional cell.", "The remaining notes are on the crystal's structure and ground state.", "Without a U, the gap in r²SCAN+rVV10 of a compound with moments on an open d shell can be several times too narrow.", "r²SCAN+rVV10 can choose the wrong magnetic order, or give one to a crystal that really has none."], "caution": "Some of these results are doubtful; see the notes after them.", "structure": {"cell": {"a": 6.051, "b": 8.302, "c": 13.549, "alpha": 78.68, "beta": 88.21, "gamma": 88.09}, "sites": [["Ag", "2i", 0.0555, 0.8009, 0.7411], ["Cu", "1a", 0, 0, 0], ["Cu", "1h", 0.5, 0.5, 0.5], ["C", "2i", 0.0014, 0.1305, 0.5769], ["C", "2i", 0.0982, 0.7221, 0.4704], ["C", "2i", 0.1449, 0.5426, 0.1897], ["C", "2i", 0.1535, 0.3139, 0.9434], ["C", "2i", 0.1722, 0.7015, 0.1362], ["C", "2i", 0.1796, 0.4736, 0.8908], ["C", "2i", 0.2934, 0.9177, 0.3122], ["C", "2i", 0.3161, 0.2217, 0.0173], ["C", "2i", 0.3916, 0.7702, 0.3578], ["C", "2i", 0.3895, 0.2946, 0.6755], ["O", "2i", 0.2198, 0.9276, 0.8681], ["O", "2i", 0.2638, 0.0754, 0.0578], ["O", "2i", 0.3135, 0.4239, 0.6179], ["O", "2i", 0.2979, 0.2236, 0.754], ["O", "2i", 0.3461, 0.2983, 0.4113], ["O", "2i", 0.3659, 0.8627, 0.5981], ["O", "2i", 0.4864, 0.29, 0.0333], ["O", "2i", 0.4925, 0.2778, 0.2654], ["N", "2i", 0.0218, 0.7716, 0.0711], ["N", "2i", 0.0296, 0.5446, 0.8241], ["N", "2i", 0.0973, 0.968, 0.3456], ["N", "2i", 0.294, 0.6749, 0.4374], ["N", "2i", 0.4911, 0.2376, 0.3593], ["H", "2i", 0.0217, 0.6449, 0.5353], ["H", "2i", 0.1621, 0.0918, 0.5511], ["H", "2i", 0.2659, 0.4817, 0.2428], ["H", "2i", 0.3143, 0.7728, 0.1449], ["H", "2i", 0.2817, 0.027, 0.8274], ["H", "2i", 0.3214, 0.5434, 0.9025], ["H", "2i", 0.3436, 0.8551, 0.8976], ["H", "2i", 0.3723, 0.9972, 0.2488]], "relaxed_in": "r²SCAN+rVV10", "starting_structure": "a measured one from the Crystallography Open Database"}, "values": {"refractive_index_at_long_wavelengths": 1.79, "electronic_permittivity": 3.2, "refractive_index_at_589_nm": 1.83, "refractive_index_at_589_nm_by_polarisation": {"at 34° from c": 1.66, "at 18° from a": 1.84, "at 46° from b": 1.98}, "birefringence_at_long_wavelengths": 0.285, "birefringence_at_589_nm": 0.316, "abbe_number": 22, "onset_of_direct_absorption_at_1_per_μm_eV": 3.32, "onset_above_band_gap_eV": 0.34, "onset_of_direct_absorption_at_10_per_μm_eV": 4.82, "direct_absorption_at_589_nm_per_μm": 0, "efficiency_of_an_ideal_solar_cell_0.5_μm_thick_by_direct_absorption_percent": 2.3}, "ground_state": {"method": "r²SCAN+rVV10", "program": "dft", "energy_above_hull_meV_per_atom": 330, "magnetic_order": "ferromagnetic", "kind_of_order_is_decided_in_this_method": false}, "notes_on_the_results": {"notes": ["Every transition is moved up by 1.71 eV, which makes the least direct gap 3.02 eV, as in HSE06. The band gap in HSE06 is 2.99 eV, and without a phonon or the flip of a spin nothing is absorbed between the two.", "The transition across r²SCAN+rVV10's least direct gap, at the zone-boundary point k = (0.5, 0.5, 0), is forbidden or nearly so: its Kane energy 2|p|²/m is under 0.01 eV. The first transition at that point whose mean Kane energy is 1 eV or more lies 1.90 eV higher.", "Direct absorption that is under 1 per μm, but can still matter in a thick piece, begins at the least direct gap of 3.02 eV.", "Some polarisation reaches 1 per μm at 3.25 eV, and at 3.86 eV all of them do, a spread of 0.61 eV. The first polarisation lies at 18° from c and the last at 25° from a, 87° apart.", "Up to 10 eV, the mean ε₂, smoothed by 0.1 eV, has 5 peaks, of which the lowest in energy and the most prominent are 0.33 at 3.9 eV, 3.6 at 5.9 eV, 2.3 at 8.0 eV and 2.7 at 8.9 eV.", "Sunlight (AM1.5G) offers 1.9 mA/cm² above the band gap of 2.99 eV, of which a film 500 nm thick on a mirror, with no reflection at its front, absorbs 0.9. With only the radiative loss of a perfect absorber with that gap, a film's efficiency would be 2.3%. That is as uncertain as the absorption near the edge.", "The shift exceeds the gap that it corrects, so the strength of the absorption near the edge is uncertain. Where that absorption is strong, the index is uncertain too, even at long wavelengths. In a magnet one shift for all transitions is crude, and those within an ion's own shell, which colour many such crystals, are missing. Local fields, which are strong in a molecule or a molecular ion, would lower the index most along its bonds, and can halve the birefringence, though they hardly changed a carbonate's.", "The remaining notes are on the crystal's structure and ground state.", "Its volume ends 7% smaller than in the measured structure from which it began.", "The magnetic order is undecided, since the lowest states are too close to rank with confidence."]}, "run_times": {"this_property": ["HSE06 single point with band energies (66 atoms, 12 k-points, bands at 5 k-points, spin-polarised): 88 s on 32 vCPUs (AMD EPYC).", "r²SCAN+rVV10 single point with independent-particle optics (66 atoms, 72 k-points, 321 bands, k·p interpolation between the k-points, spin-polarised): 4.4 min on 16 vCPUs (AMD EPYC).", "r²SCAN+rVV10 single point with independent-particle optics (66 atoms, 72 k-points, 1 k-point for the optics, 79 empty bands, spin-polarised): 3.4 min on 16 vCPUs (AMD EPYC).", "Together these used 2.8 vCPU-hours."]}}